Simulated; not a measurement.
{"formula": "Ba2Ge", "space_group": "Pnma", "property": "point defect", "of": {"defect": "As on Ge's site"}, "method": {"name": "r²SCAN supercell at one k-point, searched from several starting structures in PBEsol, corrected for its size, and set against HSE06's band edges", "program": "VASP 6.6.1, with our DFT code for the band edges and the permittivity, and pydefect 0.10.1 for the correction", "known_error": "Twenty donors' levels were 0.15 eV from measured ones on average, but the seven deeper than 0.1 eV were 0.4 off and the worst 1.4; formation energies were 0.5 eV off for Schottky and Frenkel pairs, nearly all in halides, and a like calculation of neutral oxygen vacancies was 0.8 eV off."}, "notes": ["Only the nearest neighbours are listed, so longer bonds may be left out."], "caution": "Some of these results are doubtful; see the notes after them.", "values": {"host_band_gap_eV": 0.31, "stable_charges": [1, 0], "further_charges_may_be_stable": true, "transition_levels": [{"charges": "+1/0", "above_valence_band_eV": 0.31, "below_conduction_band_eV": 0.0, "kind": "shallow donor"}], "formation_energy_with_fermi_level_at_valence_band_top_eV": {"+1": -0.2, "0": 0.11}, "formation_energy_with_fermi_level_in_mid_gap_eV": -0.04, "growth_for_these_energies": {"favours_the_defect": "most", "chemical_potentials_from_elements_at_0_K_eV": {"As": -3.38, "Ge": -1.92}, "in_equilibrium_with": ["elemental Ba", "solid Ba₅As₃ from the Materials Project"]}}, "structure": {"cell": {"a": 8.485, "b": 5.443, "c": 10.143}, "sites": [["Ba", "4c", 0.0173, 0.25, 0.1716], ["Ba", "4c", 0.1466, 0.25, 0.5846], ["Ge", "4c", 0.2491, 0.25, 0.9017]], "relaxed_in": "r²SCAN", "starting_structure": "a measured one from the Crystallography Open Database"}, "ground_state": {"method": "r²SCAN", "program": "our DFT code", "energy_above_hull_meV_per_atom": 0, "magnetic_order": "none"}, "notes_on_the_results": {"notes": ["Charges from +1 to −1 were calculated, in a supercell of 48 atoms whose images lie 13.2 Å apart. There, at one mean-value k-point, away from Γ, VASP relaxed ten defect structures with PBEsol, and then, with r²SCAN, the best at each charge that the defect held. A relaxation stops, often at its first step in the second functional, once it is predicted to gain under 4 meV more in the first or 8 meV in the second, and that gain is counted. One that runs out of steps may have up to 50 meV left. The size correction (after Kumagai and Oba) uses a static permittivity of 25 to 38 by axis, from our DFT code's perturbation theory with r²SCAN. That functional gives this crystal a direct gap of only 0.19 eV, so the permittivity is a rough one, from a coarse k-mesh that avoids the points of high symmetry.", "Aligned by the mean electrostatic potential, HSE06's valence-band top lies 0.15 eV below r²SCAN's, and its conduction-band bottom 0.01 eV above r²SCAN's, whose gap is 0.15 eV with the supercell's settings. Unless it is said below, a deep level stays put while those edges move, so its depth changes by that edge's shift.", "The level (+1/0) is shallow: no deeper state of its electron was found by a search that began in PBEsol, and a hydrogen-like model with a calculated band mass of 0.28 free-electron masses binds it by under 0.01 eV.", "At a charge of +1, it has 7 Ba at 3.32 to 3.64 Å, where Ge had 7 Ba at 3.33 to 3.61 Å.", "At a charge of −1 the extra electrons spread widely from each of the search's usual starting structures that settled in PBEsol, whose conduction band lies too low. So four distorted starting structures were relaxed again at a k-point where that band lies 0.28 eV higher. None gave a settled structure with those electrons localised in the gap. A DX centre isn't ruled out.", "With the Fermi level less than 0.20 eV above the valence-band top its energy is below zero, so it would form until it had pushed the Fermi level back.", "The remaining notes are on the crystal's structure and ground state.", "In r²SCAN, a gap as narrow as this crystal's is often half the real one, or less."]}, "run_times": {"this_property": ["Our DFT code, r²SCAN single point, 2 runs (12 atoms): 12 s (24 k-points) and 19 s (90 k-points) on 4 vCPUs (AMD EPYC).", "Our DFT code, HSE06 single point with band energies, 2 runs (12 atoms, 32 k-points): 1.9 min (bands at 2 k-points) and 2.0 min (bands at 4 k-points) on 32 vCPUs (AMD EPYC).", "Our DFT code, r²SCAN single point with band energies (12 atoms, 54 k-points, bands at 4 k-points): 17 s on 4 vCPUs (AMD EPYC).", "Our DFT code, r²SCAN DFPT permittivity and Born charges with their ground state (12 atoms, 24 k-points): 3.1 min on 16 vCPUs (AMD EPYC).", "Our DFT code, r²SCAN DFPT Γ-point phonons with their ground state (12 atoms, 24 k-points): 9.8 min on 16 vCPUs (AMD EPYC).", "pydefect, finite-size charge corrections, 9 runs: 2 s each on 4 vCPUs (AMD EPYC), summing to 18 s.", "Its runs, timed or not, include those on the perfect crystal, and any on an element, but not those behind its hull of competing phases."]}}